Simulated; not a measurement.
{"formula": "CoRuRh2", "space_group": "P4/mmm", "property": "Bader charges", "method": {"name": "r²SCAN, with Bader's analysis of the density", "program": "our DFT code", "known_error": "In our tests on over 100 crystals, our DFT code's and VASP's mean charges of an element differed by 0.01 e in the median, and by about 0.3 e at most, in perchlorates, where our DFT code's match a calculation with all the electrons."}, "notes": ["A Bader charge is not an oxidation state: in a salt it's usually smaller, and in an alloy it also counts how the atoms share the space.", "Our own script averages the atoms' charges, and gives any maximum of the density on a bond between two like atoms of a non-metal or metalloid to those atoms.", "Electrons between the atoms, as in an electride, count as an atom's unless the density has a maximum there.", "The remaining notes are on the crystal's structure and ground state.", "r²SCAN puts the magnetic metals Cr, Fe and Co too low in energy beside many of their compounds, so one that has been made can seem unstable, most of all where that element is among its competing phases.", "r²SCAN can give a metal moments that are too large, or that the real one lacks, and can choose the wrong order."], "values": {"mean_charges_e": {"Co": 0.36, "Ru": 0.17, "Rh": -0.26}, "mean_basin_volumes_Å3": {"Co": 10.6, "Ru": 13.3, "Rh": 14.3}}, "structure": {"cell": {"a": 2.676, "c": 7.341}, "sites": [["Co", "1a", 0, 0, 0], ["Ru", "1b", 0, 0, 0.5], ["Rh", "2h", 0.5, 0.5, 0.244]], "relaxed_in": "r²SCAN", "starting_structure": "a calculated one from the Alexandria database"}, "ground_state": {"method": "r²SCAN", "program": "our DFT code", "energy_above_hull_meV_per_atom": 67, "magnetic_order": "ferromagnetic"}, "run_times": {"this_property": ["Our DFT code, r²SCAN single point with Bader charges (4 atoms, 3,888 k-points, spin-polarised): 2.6 min on 4 vCPUs (Intel Xeon)."]}}